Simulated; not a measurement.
{"formula": "CsK2Mo3F12", "space_group": "R-3m", "property": "orbital make-up of the electronic states", "method": {"name": "r²SCAN+U (U = 2.7 eV on Mo), with Löwdin's projections of the states", "program": "our DFT code", "known_error": "In our tests on eleven compounds of Cr to Ni, VASP's U, which acts on other orbitals than our DFT code's, gave the d states 1 to 9 points more of the valence edge, in one made the lowest empty state another band's, and moved the d states' centre up by up to 0.4 eV and the anion's p down by up to 0.6 in the five where those were compared, while another choice of orbitals often changes a share by 10 to 60% of itself."}, "notes": ["Our DFT code projects the states on free atoms' orbitals, made orthogonal by Löwdin's method, and our own script averages over energy, so counts and shares are approximate.", "A shell's centre is the mean energy of the middle 80% of its filled states, over all its element's atoms, and its marks are the means around their 10% and 90% points. Its count includes its share of the bonds, so a formally empty shell has one too.", "What a shell has below the lowest energy that is counted, as in the 2s bands of N, O and F, is left out, so its count can be short.", "Energies are from the valence-band top, and states are counted down to −12 eV, or −17 for Cs 5p and K 3p. A shell may have gaps between its marks, so its centre is a mean and needn't be a level. Weight in a distant band can pull a mark far out, and the centre too.", "The U lowers the filled states of the shell that it acts on and raises the empty ones, so these figures depend on its size.", "The shares of the highest filled and the lowest empty state are means over any states that are degenerate with them. Those within 0.3 eV can differ, since a flatter band nearby can outweigh that state.", "The rest of the states lies in shells that aren't named, such as most elements' outer s, or in no orbital, as between the atoms. Most metals' empty p shells aren't projected on, so their neighbours' counts and shares take in part of that weight.", "The empty d shell of Cs isn't projected on, so the other atoms' shares take in part of that weight.", "These states are calculated without spin–orbit coupling, which would split Cs 5p.", "The remaining notes are on the crystal's structure and ground state.", "The gap in r²SCAN+U may be too narrow, but a U on Mo or W can also open a gap in a crystal that is really a metal.", "r²SCAN+U can choose the wrong magnetic order, or give one to a crystal that really has none."], "caution": "The crystal's structure or ground state is in some doubt; see the notes after the results.", "values": {"filled_shells": {"Cs 5p": {"electrons_per_atom": 6.0, "centre_eV": -6.64, "lower_mark_eV": -7.2, "upper_mark_eV": -4.5}, "K 3p": {"electrons_per_atom": 6.0, "centre_eV": -12.55, "lower_mark_eV": -12.6, "upper_mark_eV": -12.5}, "Mo 4d": {"electrons_per_atom": 3.8, "centre_eV": -2.73, "lower_mark_eV": -6.5, "upper_mark_eV": -0.2}, "F 2p": {"electrons_per_atom": 5.7, "centre_eV": -4.43, "lower_mark_eV": -6.4, "upper_mark_eV": -2.8}}, "shares_within_0.3_eV_of_the_valence_band_top_percent": {"Mo 4d": 63, "F 2p": 34, "the rest": 3}, "shares_within_0.3_eV_of_the_conduction_band_bottom_percent": {"Mo 4d": 82, "F 2p": 6, "the rest": 11}, "shares_of_the_highest_filled_state_percent": {"Mo 4d": 62, "F 2p": 34, "the rest": 4}, "shares_of_the_lowest_empty_state_percent": {"Mo 4d": 76, "F 2p": 6, "the rest": 18}, "other_spins_edge_below_the_valence_band_top_eV": 0.23, "other_spins_edge_above_the_conduction_band_bottom_eV": 0.12, "top_and_bottom_have_opposite_spins": false}, "structure": {"cell": {"a": 7.812, "c": 19.211}, "sites": [["Cs", "3a", 0, 0, 0], ["K", "6c", 0, 0, 0.3622], ["Mo", "9d", 0.5, 0, 0.5], ["F", "18h", 0.1293, 0.8707, 0.1446], ["F", "18h", 0.1342, 0.8658, 0.7305]], "relaxed_in": "r²SCAN+U (U = 2.7 eV on Mo)", "starting_structure": "a calculated one from the Alexandria database"}, "ground_state": {"method": "r²SCAN+U", "program": "our DFT code", "energy_above_hull_meV_per_atom": 43, "magnetic_order": "ferrimagnetic", "kind_of_order_is_decided_in_this_method": false}, "notes_on_the_results": {"notes": ["The highest energy at which Cs 5p holds most of the states is −6.74 eV, with no empty range between that and the next filled states. The highest energy at which K 3p holds most of the states is −12.44 eV, and the next band begins 4.95 eV above that.", "The remaining notes are on the crystal's structure and ground state.", "The magnetic order is undecided, since the lowest states are too close to rank with confidence.", "The gap depends on the order: in r²SCAN+U and on the same k-points, another state, with opposed spins and no net moment, has a gap that is 0.28 eV wider."]}, "run_times": {"this_property": ["Our DFT code, r²SCAN+U single point with density of states (18 atoms, 4×4×4 k-mesh, 9×9×9 k-mesh for the density of states, spin-polarised): 87 s on 16 vCPUs (Intel Xeon)."]}}